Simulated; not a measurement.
{"formula": "MgHf2O5", "space_group": "Cmcm", "property": "band gap", "method": {"name": "HSE06, without phonons or spin–orbit coupling, but for the values that name the coupling", "program": "dft"}, "notes": ["The change that spin–orbit coupling makes to the gap is from HSE06 made self-consistent with it."], "structure": {"cell": {"a": 3.953, "b": 10.297, "c": 10.407}, "sites": [["Mg", "4c", 0, 0.1854, 0.25], ["Hf", "8f", 0, 0.1369, 0.5684], ["O", "4c", 0, 0.7718, 0.25], ["O", "8f", 0, 0.049, 0.1136], ["O", "8f", 0, 0.3063, 0.0672]], "relaxed_in": "r²SCAN", "starting_structure": "a guess, made by putting other elements into another crystal's structure, and relaxing or resizing it with learned potentials"}, "values": {"band_gap_eV": 6.45, "gap_type": "direct", "valence_top_at": "Γ", "conduction_bottom_at": "Γ", "least_direct_gap_eV": 6.45, "band_gap_with_spin_orbit_eV": 6.44, "least_direct_gap_with_spin_orbit_eV": 6.44}, "ground_state": {"method": "r²SCAN", "program": "dft", "energy_above_hull_meV_per_atom": 42, "band_gap_eV": 5.41, "band_gap_with_spin_orbit_eV": 5.41, "magnetic_order": "none"}, "notes_on_the_results": {"on_the_method": {"known_error": "In our tests on 19 crystals other than halides to which it gave over 6 eV, HSE06 missed the measured gap, mostly an edge of absorption, by 0.65 eV on average, and was usually too narrow."}}, "run_times": {"this_property": ["HSE06 single point with band energies (16 atoms, 24 k-points, bands at 2 k-points): 48 s on 16 vCPUs (AMD EPYC).", "HSE06 single point (16 atoms, 24 k-points): 27 s on 16 vCPUs (Intel Xeon).", "HSE06+SOC single point (16 atoms, 24 k-points): 4.8 min on 16 vCPUs (AMD EPYC).", "Together these used 97 vCPU-minutes."]}}